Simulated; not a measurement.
{"formula": "SrPtN", "space_group": "P4_2/mmc", "property": "optical response and colour of a metal", "method": {"name": "r²SCAN", "program": "dft", "known_error": "In our tests on 21 metals, its reflectance near 633 nm missed the measured one by 4 percentage points in the median, but by 19 to 28 in copper, TiN and AuAl₂, and in an earlier test by 38 in VN."}, "notes": ["The spectrum is that of independent particles, without local fields or spin–orbit coupling. The free electrons' damping isn't calculated, but taken as 0.1 eV. The transitions between bands are smeared by 0.1 eV, and their lifetimes, which would smooth peaks and dips, are left out.", "The lowest plasmon is taken as the first energy at which ε₁ rises through zero with an ε₂ under 2, or under 5 if that zero is sharp. The strongest peak of energy loss can lie far higher. Over 8 eV ε₁ often grazes zero, so the plasmon can be many eV wide, and another zero could have counted. Its energy hasn't been tested against measurement."], "structure": {"cell": {"a": 3.83, "c": 7.683}, "sites": [["Sr", "2e", 0, 0, 0.25], ["Pt", "2b", 0.5, 0.5, 0], ["N", "2c", 0, 0.5, 0]], "relaxed_in": "r²SCAN", "starting_structure": "a calculated one from the Alexandria database"}, "values": {"unscreened_plasma_energy_of_free_electrons_eV": 4.71, "least_unscreened_plasma_energy_over_polarisations_eV": 1.07, "polarisation_of_plasmon_and_onset": "across c", "lowest_plasmon_eV": 12.95, "interband_onset_eV": null, "reflectance_percent": {"450 nm": 23, "550 nm": 33, "633 nm": 50, "650 nm": 53}, "permittivity_at_633_nm": {"ε1": -0.17, "ε2": 2.9}, "dip_in_reflectance": {"wavelength_nm": 400, "reflectance_percent": 19}, "interband_ε2": {"0.5 eV": 26, "0.75 eV": 21, "1 eV": 7.5, "1.25 eV": 3.7, "1.5 eV": 2.8, "2 eV": 2.6, "3 eV": 3.5, "5 eV": 3.8}, "plasmonic_quality_−ε1/ε2_at_633_nm": 0.06, "colour_CIELAB": {"L*": 66, "a*": 11, "b*": 17, "C*": 20}, "sunlight_absorbed_by_an_opaque_piece_percent": 48, "daylight_through_a_10_nm_film_percent": 63, "width_of_hyperbolic_range_eV": 1.23, "absorption_of_a_small_sphere_in_water_um2_per_um3": {"400 to 700 nm": 32, "700 to 1350 nm": 5.3}, "mean_interband_ε2_from_800_to_2500_nm": 11}, "ground_state": {"method": "r²SCAN", "program": "dft", "energy_above_hull_meV_per_atom": 0, "magnetic_order": "none"}, "notes_on_the_results": {"notes": ["A reflectance is a flat surface's at normal incidence, and the colour is that of its mirror reflection in daylight. They and ε are means over polarisations. The film is free-standing, and the sunlight is AM1.5G. The sphere is far smaller than the wavelength, and a value for a range is a mean over photon energy. The dip is the lowest clear local minimum from 390 to 750 nm, and its place is only rough.", "The crystal is so anisotropic that the film is calculated from the whole tensor of ε, and not from its mean. The film's value is the daylight that passes through flat grains which are much wider than the wavelength, averaged over all their orientations, for unpolarised light that falls face on. A single crystal 10 nm thick would pass 57 to 70%, depending on its orientation. A film whose grains are far smaller than its thickness would pass 63%, by Bruggeman's effective medium. We haven't tested either model of the grains against a measured film, and grains of a size between them can give a value outside both.", "The free electrons' plasma energy is 4.71 eV (5.7 across c and 1.1 along c). The plasmon is given for light polarised across c, where the crystal conducts best. That polarisation's ε₁ first rises through zero at 2.60 eV, but with an ε₂ of 3.7 that is too damped to count as a plasmon. With such a loss a zero counts only if its width is under a fifth of its energy, and this one's width is more than that energy. The lowest zero that is sharp, or has little loss, is the plasmon at 12.95 eV.", "Up to 8 eV, the mean ε₂ of the transitions between bands has local peaks of 28 at 0.6 eV, 7.9 at 4.0 eV and 5.2 at 5.9 eV. For light polarised across c, the ε₂ of the transitions between bands is already over 1 at 0.3 eV, the lowest energy that is looked at, so no onset is given. A clear window, in which it stays under 1 just above the plasmon, is looked for only where the plasmon lies under 5 eV.", "At 633 nm, by axis, ε is −4.1 + 2.9i across c and 7.8 + 2.8i along c. Depending on the polarisation, it reflects 63% across c and 24% along c, a contrast of 39 points.", "Between 0.5 and 5 eV, a small sphere of it in water absorbs with its most prominent peak at 2.02 eV, where its cross-section for each volume is 50 μm² per μm³ and ε is −3.4 + 3.0i for the polarisation that absorbs most. The sphere's plasmon needs ε₁ near −3.5 and a small ε₂.", "From 0.83 eV to 2.06 eV the crystal is hyperbolic: ε₁ is negative for one polarisation and positive for another, and in both larger in size than ε₂. The loss matters least at 1.56 eV, where ε is −11 + 3.6i across c and 7.4 + 2.6i along c. Its lower end is set by the positive ε₁, and just beyond it ε is 5.2 + 5.2i along c. Its upper end is set by the negative ε₁, and just beyond it ε is −2.9 + 3.0i across c. The next widest such range is from 0.35 to 0.63 eV."]}, "run_times": {"this_property": ["r²SCAN single point with independent-particle optics (6 atoms, 512 k-points, 54 empty bands): 7.2 min on 4 vCPUs (AMD EPYC)."]}}